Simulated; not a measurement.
{"formula": "TlPrMo2O8", "space_group": "P4/nnc", "property": "surface energy and band edges", "of": {"face": "(1 1 2)", "termination": "O, with O at 0.77 Å beneath it as cut"}, "method": {"name": "r²SCAN on a slab, with HSE06 for the band edges that are marked so", "program": "our DFT code", "known_error": "In our tests on ten faces, ionisation energies were on average 0.4 eV off in HSE06 and 0.8 in r²SCAN, and up to 1.1 and 1.7 too low (MgO), and seven faces' affinities 0.3 and 0.4 eV off on average, and up to 0.9 and 1.2; the surface energy is untested."}, "notes": ["The band edges are the crystal's own, and leave out the face's states in the gap.", "The cut isn't flat, but goes round some atoms.", "The cut breaks 6.8 Pr–O (2.48 Å) and 6.8 Tl–O (3.02 Å) bonds per nm², for the two new faces together.", "The band edges leave out the 4f levels of Pr, which may really lie in the gap and set the ionisation energy or the affinity.", "The slab is bare and stoichiometric. A learned potential (PET-OMat) chose its cut and starting positions, from which r²SCAN relaxed it, with its middle held. A reconstruction may have been missed.", "The remaining notes are on the crystal's structure and ground state.", "Pr is calculated as trivalent, with its 4f electrons held in the core, so their moment and levels are left out. Its PAW file is pslibrary's, regenerated with an added f projector that was set by agreement with VASP.", "Pr's filled 4f level can really lie above the anions' bands, and narrow the gap greatly.", "The gap in r²SCAN is usually too narrow, unless a real 4f level lies inside it.", "The ground state's values with spin–orbit coupling are our DFT code's without it, plus the changes that VASP finds in r²SCAN, since our DFT code can't add it with our PAW files that hold 4f electrons in the core."], "caution": "Some of these results are doubtful; see the notes after them.", "structure": {"origin_choice": 2, "cell": {"a": 6.312, "c": 9.633}, "sites": [["Tl", "2a", 0.25, 0.25, 0.25], ["Pr", "2b", 0.25, 0.25, 0.75], ["Mo", "4d", 0.25, 0.75, 0], ["O", "16k", 0.0585, 0.6329, 0.1102]], "relaxed_in": "r²SCAN", "starting_structure": "a calculated one from the Materials Project", "slab": {"atoms": 144, "thickness_A": 19.6, "surface_cell": {"a": 8.93, "b": 13.13, "gamma": 90.0}}}, "values": {"surface_energy_J_per_m2": 0.44, "ionisation_energy_eV": 7.22, "electron_affinity_eV": 3.39, "ionisation_energy_hse06_eV": 7.72, "electron_affinity_hse06_eV": 3.09, "gap_at_face_eV": 3.66, "filled_surface_states_above_valence_top_eV": 0.16, "tensile_surface_stress_averaged_over_directions_N_per_m": 0.7, "outer_atoms_move_out_from_slab_middle_A": {"O": -0.65}}, "ground_state": {"method": "r²SCAN", "program": "our DFT code", "energy_above_hull_meV_per_atom": 0, "magnetic_order_without_4f_moments": "none"}, "notes_on_the_results": {"notes": ["Relaxing moves O atoms by up to 1.7 Å, so the values are of a face that has rearranged, and may no longer end as it was cut.", "The surface stress isn't converged with thickness: a thinner slab gives 1.0 N/m.", "The values leave out spin–orbit coupling, which takes the crystal's gap from 3.82 to 3.77 eV, and can move both band edges.", "Another cut of this face gives 0.44 J/m²."]}, "run_times": {"this_property": ["The learned potential PET-OMat, first guess at the structure, which DFT may not use (24 atoms): 11 s on 4 vCPUs (AMD EPYC).", "The learned potential PET-OMat, screening and relaxations of candidate slabs, 4 runs (at most 128 atoms): from 4.6 min (1 face) to 17 min (13 faces) on 16 vCPUs (AMD EPYC), summing to 36 min.", "Our DFT code, r²SCAN relaxation in a fixed cell, 8 runs (cell with vacuum): from 19 s (72 atoms, 6 k-points, 5 steps) to 3.6 min (96 atoms, 4 k-points, 9 steps) on 16 vCPUs, summing to 15 min.", "Our DFT code, r²SCAN single point, 14 runs: from 11 s (48 atoms, 12 k-points, cell with vacuum) to 4.2 min (72 atoms, 45 k-points, cell with vacuum) on 16 vCPUs, summing to 16 min.", "Our DFT code, r²SCAN single point, 5 runs: from 12 s to 50 s (both of those: 24 atoms, 48 k-points) on 4 vCPUs, summing to 2.3 min.", "Our DFT code, r²SCAN single point with band energies, 4 runs (cell with vacuum): from 57 s (72 atoms, 12 k-points, bands at 17 k-points) to 4.6 min (144 atoms, 6 k-points, bands at 14 k-points) on 16 vCPUs, summing to 13 min.", "Our DFT code, r²SCAN single point with band energies, 2 runs (24 atoms, bands at 1 k-point): 11 s (18 k-points) and 14 s (32 k-points) on 4 vCPUs (Intel Xeon).", "Our DFT code, HSE06 single point with band energies (24 atoms, 18 k-points, bands at 3 k-points): 49 s on 16 vCPUs (AMD EPYC).", "Our DFT code, HSE06 single point (48 atoms, 4 k-points, cell with vacuum): 17 min on 16 vCPUs (Intel Xeon).", "Our DFT code, HSE06 single point, 3 runs (96 atoms, 2 k-points, cell with vacuum): 45 min to 1.7 h each on 32 vCPUs (Intel Xeon), summing to 3.9 h.", "Together these used 152 vCPU-hours.", "These runs were for 5 cuts of its faces together."]}}